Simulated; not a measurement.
{"formula": "K3HSe2O8", "space_group": "C2/c", "property": "dielectric response", "method": {"name": "r²SCAN perturbation theory, at 0 K", "program": "dft", "known_error": "In our tests against measurements, in r²SCAN, electronic permittivities of main-group and closed-shell compounds were typically 4% too high (65 crystals), but no tested crystal was molecular or hydrogen-bonded."}, "notes": ["The indices and the reflectance, at normal incidence, hold well below the gap and above the vibrations, and the polarisability is by Clausius and Mossotti's relation. A single permittivity is a mean over directions, and the single index and the reflectance follow from the mean electronic permittivity. The principal indices are listed lowest first, and the birefringence is their spread.", "Tensors have x along a and y in the plane of a and b, and a Born tensor is that of the atom at its site's listed position, with a row for each direction of the field. An element's sites are numbered in the structure's order.", "The listed frequencies are harmonic, at Γ and transverse, with each degenerate set given once, and a negative one is imaginary. Stability away from Γ wasn't calculated.", "The remaining notes are on the crystal's structure and ground state.", "The gap in r²SCAN is typically 20 to 30% too narrow, by our tests."], "caution": "Some of these results are doubtful; see the notes after them.", "structure": {"cell": {"a": 14.928, "b": 5.904, "c": 10.088, "beta": 103.78}, "sites": [["K", "4e", 0, 0.2391, 0.25], ["K", "8f", 0.1947, 0.2662, 0.6518], ["H", "4a", 0, 0, 0], ["Se", "8f", 0.1166, 0.2293, 0.9612], ["O", "8f", 0.0015, 0.1739, 0.9364], ["O", "8f", 0.1287, 0.4624, 0.8808], ["O", "8f", 0.155, 0.2506, 0.1267], ["O", "8f", 0.1592, 0.0082, 0.9001]], "relaxed_in": "r²SCAN", "starting_structure": "a measured one from the Crystallography Open Database"}, "values": {"static_permittivity": null, "electronic_permittivity": 2.43, "ionic_permittivity": null, "refractive_index": 1.56, "principal_refractive_indices": [1.541, 1.566, 1.572], "birefringence": 0.031, "reflectance_below_the_gap": 0.048, "electronic_polarisability_Å3_per_formula_unit": 16.6, "static_permittivity_tensor": null, "electronic_permittivity_tensor": [[2.41, 0, -0.04], [0, 2.47, 0], [-0.04, 0, 2.41]], "born_charges_e": [{"site": "K1", "mean": 1.19, "tensor": [[1.07, 0, -0.05], [0, 1.26, 0], [0, 0, 1.25]]}, {"site": "K2", "mean": 1.26, "tensor": [[1.29, 0.07, 0.03], [0.07, 1.23, -0.03], [0.01, -0.02, 1.26]]}, {"site": "H", "mean": 0.95, "tensor": [[0.45, 1.29, -0.79], [0.39, 1.75, -0.87], [-0.21, -0.66, 0.63]]}, {"site": "Se", "mean": 3.05, "tensor": [[3.3, 0.16, 0.03], [0.39, 2.95, 0.11], [-0.11, 0.02, 2.9]]}, {"site": "O1", "mean": -1.53, "tensor": [[-1.96, -0.87, 0.25], [-0.5, -1.6, 0.34], [0.01, 0.28, -1.02]]}, {"site": "O2", "mean": -1.27, "tensor": [[-1.02, -0.17, 0.11], [-0.15, -1.6, 0.36], [0.09, 0.36, -1.19]]}, {"site": "O3", "mean": -1.29, "tensor": [[-1.08, -0.06, -0.17], [-0.07, -1.01, -0.16], [-0.05, -0.08, -1.79]]}, {"site": "O4", "mean": -1.29, "tensor": [[-1.29, 0.36, 0.17], [0.2, -1.47, -0.23], [0.16, -0.26, -1.11]]}], "infrared_active_frequencies_cm-1": [-613, -565, 58, 61, 70, 80, 93, 94, 103, 105, 108, 112, 120, 128, 129, 132, 135, 143, 149, 161, 324, 329, 332, 340, 389, 390, 390, 404, 432, 460, 810, 813, 899, 907, 909, 936, 945, 978, 1187, 1194, 1611, 1612], "permittivity_that_each_adds": null, "other_optical_frequencies_cm-1": [54, 60, 64, 76, 77, 80, 84, 91, 99, 109, 114, 119, 122, 131, 133, 136, 145, 146, 159, 240, 242, 321, 322, 362, 365, 401, 402, 423, 429, 623, 626, 788, 788, 870, 874, 892, 902, 910, 915], "highest_polar_longitudinal_frequency_cm-1": 1616}, "ground_state": {"method": "r²SCAN", "program": "dft", "energy_above_hull_meV_per_atom": 0, "magnetic_order": "none"}, "notes_on_the_results": {"notes": ["The static permittivity is too unsure to count as a result. A vibration at Γ is imaginary, at 613i cm⁻¹, so in r²SCAN the crystal would distort, unless zero-point motion or heat holds it. The ions' response holds only at a minimum. Moving the atoms along the vibration at 613i cm⁻¹ would lower the space group to Cc. From the electrons and the real vibrations alone, the static permittivity would be 7.48 along b, and from 5.36 to 7.06 in the plane of a and c, with a mean of 6.63. That leaves out a polar vibration that came out imaginary or at zero, so a real crystal's value may be far higher for a field along that vibration's dipole.", "The lowest optical vibration's kinetic energy is 70% H, 17% O and 13% Se, and the highest one's 97% H.", "A proton lies in a short hydrogen bond, which harmonic vibrations describe poorly.", "The structure's symmetry forbids piezoelectricity."]}, "run_times": {"this_property": ["r²SCAN DFPT Γ-point phonons, permittivity and Born charges with their ground state (28 atoms, 24 k-points, further k-points of its own for the field's response): 71 s on 16 vCPUs (AMD EPYC)."]}}